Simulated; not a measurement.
{"formula": "Bi14Mo5O36", "space_group": "C2", "property": "point defect", "of": {"defect": "Mo vacancy", "site": ["Mo", "2a", 0, 0.4906, 0]}, "method": {"name": "r²SCAN supercell at one k-point, searched from several starting structures in PBEsol, corrected for its size, and set against HSE06's band edges", "program": "VASP 6.6.1, with our DFT code for the band edges and the permittivity, and pydefect 0.10.1 for the correction", "known_error": "This sort of defect wasn't checked systematically, but donors' levels deeper than 0.1 eV were 0.4 eV from measured ones on average, and anion vacancies' 0.6 eV; formation energies were 0.5 eV off for Schottky and Frenkel pairs, nearly all in halides, and a like calculation of neutral oxygen vacancies was 0.8 eV off."}, "notes": ["The band edges are HSE06's, by our DFT code, 3.6 eV apart. Aligned by the mean electrostatic potential, HSE06's valence-band top lies 0.49 eV below r²SCAN's, and its conduction-band bottom 0.30 eV above r²SCAN's, whose gap is 2.84 eV with the supercell's settings. These values leave out spin–orbit coupling, which narrows the ground state's gap by 0.10 eV. Unless it is said below, a deep level stays put while those edges move, so its depth changes by that edge's shift.", "Each charge's spin was chosen at a k-point that splits degenerate levels, and in PBEsol unless another came close there, so a higher one may be the true one. Only the nearest neighbours are listed, so longer bonds may be left out."], "caution": "Some of these results are doubtful; see the notes after them.", "values": {"stable_charges": null, "transition_levels": null, "formation_energy_with_fermi_level_at_valence_band_top_eV": null, "formation_energy_with_fermi_level_in_mid_gap_eV": null}, "structure": {"cell": {"a": 34.482, "b": 5.665, "c": 8.664, "beta": 99.48}, "sites": [["Bi", "4c", 0.0263, 0, 0.327], ["Bi", "4c", 0.0518, 0.5, 0.6067], ["Bi", "4c", 0.1049, 0.4772, 0.2676], ["Bi", "4c", 0.1301, 0.9735, 0.557], ["Bi", "4c", 0.1805, 0.0077, 0.2252], ["Bi", "4c", 0.2101, 0.5616, 0.5322], ["Bi", "4c", 0.2414, 0.0032, 0.8111], ["Mo", "2a", 0, 0.4906, 0], ["Mo", "4c", 0.0813, 0.9862, 0.94], ["Mo", "4c", 0.1611, 0.5157, 0.9007], ["O", "2b", 0, 0.2136, 0.5], ["O", "2b", 0, 0.7106, 0.5], ["O", "4c", 0.0137, 0.3199, 0.8451], ["O", "4c", 0.0393, 0.6707, 0.0896], ["O", "4c", 0.0451, 0.8552, 0.7942], ["O", "4c", 0.0683, 0.1389, 0.1049], ["O", "4c", 0.0733, 0.2666, 0.4287], ["O", "4c", 0.0764, 0.7555, 0.4466], ["O", "4c", 0.1052, 0.1895, 0.8351], ["O", "4c", 0.1181, 0.7768, 0.0165], ["O", "4c", 0.1282, 0.6139, 0.7291], ["O", "4c", 0.1497, 0.2128, 0.3777], ["O", "4c", 0.1525, 0.7272, 0.3924], ["O", "4c", 0.1559, 0.3711, 0.0839], ["O", "4c", 0.1918, 0.3157, 0.819], ["O", "4c", 0.195, 0.7467, 0.9577], ["O", "4c", 0.198, 0.9095, 0.6251], ["O", "4c", 0.2317, 0.7313, 0.3422], ["O", "4c", 0.2329, 0.2142, 0.3064]], "relaxed_in": "r²SCAN", "starting_structure": "a calculated one from the Materials Project"}, "ground_state": {"method": "r²SCAN", "program": "our DFT code", "energy_above_hull_meV_per_atom": 1, "magnetic_order": "none"}, "notes_on_the_results": {"notes": ["Charges from +2 to −6 were calculated, in a supercell of 110 atoms whose images lie 10.4 Å apart. There, at one mean-value k-point, away from Γ, VASP relaxed 73 defect structures with PBEsol, and then, with r²SCAN, the best at each charge that the defect held. A relaxation stops, often at its first step in the second functional, once it is predicted to gain under 4 meV more in the first or 8 meV in the second, and that gain is counted. One that runs out of steps may have up to 50 meV left. The size correction (after Kumagai and Oba) uses a static permittivity of 28 to 43 by axis. Of two sites it is on the one that is lowest at a charge of −6, by 1.00 eV in PBEsol. Its other charges were started only there, and on another site its levels may differ.", "The defect's levels aren't settled, since at a charge of +1 a run didn't finish or didn't settle.", "The study goes on without counting those runs of the defect, so none of the numbers below is settled. That leaves no calculated state at a charge of +1, though one there may be stable. It may lie far lower, so any formation energy below may be far too high, and any charge beyond those that were calculated is a guess. As the Fermi level rises through the gap, the defect's charge goes from +2 to 0, then −1, then −6. (+2/0) isn't settled: at a charge of +1, a state that holds its electron may be missing. Whatever that state's energy, the charges +2 and 0 cross 1.43 eV above the valence-band top and 2.21 eV below the conduction-band bottom. The charge of 0 may not be stable at all, since the state at a charge of +1 may lie lower. (0/−1) lies 1.62 eV above the valence-band top and 2.02 eV below the conduction-band bottom. (−1/−6) lies 1.88 eV above the valence-band top and 1.76 eV below the conduction-band bottom. It takes more than one electron at once (negative U), and there the charge −2 lies 0.18 eV higher, −3 lies 0.20 eV higher, −4 lies 0.45 eV higher and −5 lies 0.61 eV higher.", "At a charge of −6, its 4 nearest O (at first 1.77 Å away) move about 0.55 Å outwards. At a charge of −1, with one unpaired electron and 90% of the atoms' spin on three O, one O atom nearby moves 2.1 Å, into the empty site, and then has 2 O at 1.35 Å. At a charge of 0, with two unpaired electrons and 94% of the atoms' spin on four O, one O atom nearby moves 1.0 Å, and then has 1 O at 1.32 Å, while 3 other O atoms move 0.9 to 1.0 Å, and 4 atoms have between them formed 2 O–O bonds of 1.32 Å. At a charge of +2, with two unpaired electrons and 86% of the atoms' spin on two O, one O atom nearby moves 1.1 Å, and then has 1 O at 1.24 Å, while 3 other O atoms move 0.8 to 1.0 Å, and 4 atoms have between them formed 2 O–O bonds of 1.24 Å.", "Formation energy, not settled: 4.83 eV with the Fermi level in mid-gap (2.17 eV at the valence-band top and −5.79 eV at the conduction-band bottom), under the conditions of growth that favour the defect most, with a chemical potential, counted from the element at 0 K, of −5.85 eV for Mo, in equilibrium with O₂ gas at 1000 K and 1 bar, solid Bi₂MoO₆ from the Materials Project and solid Bi₁₀Mo₃O₂₄ from the Materials Project. Under the conditions that favour it least, it costs 3.25 eV more. Where the energy is below zero, the defect would form until it had moved the Fermi level. These energies put the crystal 1 meV per atom above its competing phases of other formulas, which is within the functional's error, so it is taken as level with them, which narrows the chemical potentials' range or fixes them.", "At a charge of 0 the defect can capture an electron from the conduction-band bottom, which frees 2.02 eV. Its luminescence isn't settled, since its levels aren't, so these numbers are only for information. The atoms then rearrange, by 17.4 amu^½ Å in mass-weighted distance, and give 1.69 eV to phonons, so the emission peaks at 0.33 eV. Of that relaxation, 0.24 eV is the correction for the cell's size, mostly for the ions' polarisation beyond it. The motion and its forces are only those within the cell. An atom moves by 1.5 Å or more, so that distance is too long if a like site lies nearer. By the forces that set off that motion, the phonons' mean energy is 40 meV, and so the Huang–Rhys factor is 42. That makes the band 0.61 eV wide at half its height in the cold, and 0.76 eV at 300 K. The two states' parabolas cross 0.02 eV up, which is the classical barrier to capture without light. Any error in HSE06's gap passes into these energies.", "At a charge of +2, +1, −2 and −4 at least one starting structure didn't settle, or rearranged the whole cell, and is left out. It didn't settle on every site, so a lower one may have been missed. At a charge of −4 or above, the vacancy's holes can bond the anions around it in many ways. So further starting structures brought those anions together, or moved one towards the empty site. The most promising new structures, if any, were also relaxed in r²SCAN, and count where it finds them clearly lower. A still lower one isn't ruled out. At a charge of −6 the correction for the cell's size is 1.5 eV. It takes the charge as a point, and hasn't been tested here at so high a charge, so what rests on that state is less sure than usual. Not every starting structure settled in the search for a distortion that traps a hole at a charge of −6, so a lower state at a charge of −5 may have been missed.", "These further numbers aren't settled. At a charge of −5 the search for a trapped hole found one that is bound by 1.85 eV, but without the hole that structure relaxes in PBEsol to 0.27 eV below the counted one at −6. The distortion that traps the hole costs 0.84 eV, so that its light would peak at 0.95 eV.", "The remaining notes are on the crystal's structure and ground state.", "Without spin–orbit coupling, a wide gap in r²SCAN of an oxide of Bi is typically within about 10% of the measured edge of absorption."]}, "run_times": {"this_property": ["Our DFT code, r²SCAN single point (55 atoms, 60 k-points): 52 s on 16 vCPUs (AMD EPYC).", "Our DFT code, HSE06 single point with band energies (55 atoms, 15 k-points, bands at 6 k-points): 11 min on 32 vCPUs (AMD EPYC).", "Our DFT code, r²SCAN single point with band energies (55 atoms, 25 k-points, bands at 4 k-points): 28 s on 16 vCPUs (AMD EPYC).", "Our DFT code, r²SCAN DFPT Γ-point phonons, permittivity and Born charges with their ground state (55 atoms, 25 k-points, further k-points of its own for the field's response): 16 min on 16 vCPUs (AMD EPYC).", "pydefect, finite-size charge corrections, 83 runs: 2 to 10 s each on 4 vCPUs, summing to 3.8 min.", "Its runs, timed or not, include those on the perfect crystal, and any on an element, but not those behind its hull of competing phases."]}}